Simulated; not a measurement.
{"subject": "Diffusion of Be along the coincidence interface of Cu(111) with Ti-terminated TiN(111)", "series": ["Solutes and the host's own atoms diffusing along the coincidence interface of Cu(111) with Ti-terminated TiN(111), in which the moving element changes", "Diffusion of Be along interfaces of Cu (fcc), in which the liner or cap changes"], "method": "Plane-wave PAW r²SCAN, at a cutoff of 510 eV, with no spin–orbit coupling, zero-point energy, tunnelling or entropy. The periodic cell has 147 sites and one defect, 8.8 Å from its images. Its size is fixed, as are the atoms at its second interface, 14.7 Å away through the Cu and 9.6 Å on the other side. The perfect crystal's cell has 108 sites, and meshes that are about as dense. A learned potential proposed the defect's forms and the hops between them, some of several atoms at once, from 4.5 Å into the Cu, where heights are negative, to 1.0 Å beyond the interface. The guest wasn't tried on the sites of the TiN or inside that, where it may lie lower. An optimiser of ours then relaxed on r²SCAN's forces the forms that might be lowest, and the forms and saddles of the lowest routes, aiming at 0.03 eV/Å, on 6 k-points and with a Gaussian smearing of 0.25 eV. Those runs had no spin. Hops in which atoms pass from site to site in a ring round the cell were left out. Each relaxed hop was traced from end to end, in steps that move no atom by more than about 1 Å, so a short one may have no points but its ends and its top. No frequencies were calculated. Each energy is a single point on 35 k-points, with a search for lower electronic states, extrapolated from a smearing of 0.15 eV. There the program solves a few k-points and interpolates to the rest, and the search's trials take a coarser mesh. The other methods are such single points on r²SCAN's deciding structures, on 35 k-points, scaled to their own volume of Cu: PBEsol (480 eV, lengths × 0.9964) and RPBE (480 eV, lengths × 1.0269). Lengths, charges and moments are r²SCAN's. A route is a chain of hops that carries Be on without end, at least partly along the named direction, and its migration barrier is its highest point over that defect's lowest form. A guest and its vacancy or extra atom travel together, within about half the cell's width, so routes on which they part are left out. Each activation energy counts from the lowest state in its own cell, so where the interface binds the mover it can have a higher one than the crystal and still carry more. An activation energy adds the cost of forming that defect from the lowest state of Be in the same cell, with the host's atoms taken from or given to the perfect crystal.", "known_errors": "In random cases without a gap, a second search, twice as hard and on another potential, changed the easiest direction's value by 0.03 eV on average (2% of the mean value), and by over 0.1 eV in 4 of 32, and the other direction's by 0.02 eV on average (1% of the mean value), and by over 0.1 eV in 3 of 32. In tests, mostly of metals' grain boundaries, a new search in a cell of about twice the area changed the easiest direction's value by 0.15 eV on average (8% of the mean value), and by over 0.1 eV in 7 of 12, and the other direction's by 0.13 eV on average (6% of the mean value), and by over 0.1 eV in 3 of 11. One ordered boundary or interface at 0 K isn't a real one, which is more disordered and has many routes.", "lab_check": "This sort missed its lab check, of activation energies along wires' interfaces. Differences between liners or caps were off by 0.39 eV, or 128% of their measured size. Real liners and caps are often amorphous, and ours are crystals.", "clean_interface": {"method": "r²SCAN", "surface_cells_of_wire_and_partner": [4, 3], "angle_between_their_shortest_lattice_vectors_deg": 30.0, "wire_strain_percent": 0, "partner_principal_strains_percent": [-2.4, -2.4], "wire_thickness_A": 14.7, "partner_thickness_A": 9.6, "wire_atoms_in_a_full_layer": 12, "wire_atoms_added_at_the_interface": 0, "wires_outer_layers": [{"atoms": 12, "spacing_from_the_partners_first_layer_A": 2.27}], "pairs_across_the_interface": {"Cu-N": {"shortest_A": 3.52}, "Cu-Ti": {"shortest_A": 2.5, "within_3.5_A": {"pairs_per_nm2": 54.2, "mean_A": 2.87}}}, "work_of_separation_J_m2": 3.65, "work_of_parting_one_layer_within_the_wire_J_m2": 3.0, "found_by": "learned potentials' searches over translations and the number of the wire's atoms, with the lowest forms relaxed in r²SCAN. The orientation and termination were chosen, and the interface was kept sharp."}, "doubts": ["Some of these results are doubtful; see the notes after them."], "in_the_perfect_crystal": [{"defect": "Be on a site", "searched": {"PET-MAD": {"starts": 5, "forms": 1}, "r²SCAN": {"forms": 1}}, "forms": [{"form": "A", "Be": {"neighbours_A": {"Cu": [2.49, 2.49, 2.49, 2.49, 2.49, 2.49, 2.49, 2.49, 2.5, 2.5, 2.5, 2.5]}, "next_atom_beyond_those_A": 3.58, "Voronoi_volume_A3": 11.0, "from_the_nearest_Cu_site_A": 0.0, "Bader_charge_e": 1.26}, "over_the_lowest_form_eV": {"r²SCAN": 0.0}}], "lowest_form_over_the_lowest_state_of_Be_here_eV": {"r²SCAN": 0.0, "PBEsol": 0.0, "RPBE": 0.0}}, {"defect": "Be in place of Cu, with one Cu vacancy", "searched": {"PET-MAD": {"starts": 20, "forms": 4, "paths": 6}, "r²SCAN": {"forms": 4, "paths": 2}}, "forms": [{"form": "A", "Be": {"neighbours_A": {"Cu": [2.48, 2.48, 2.48, 2.48, 2.48, 2.48, 2.49, 2.49, 2.51, 2.51, 2.51, 2.51]}, "next_atom_beyond_those_A": 3.57, "Voronoi_volume_A3": 10.9, "from_the_nearest_Cu_site_A": 0.02, "Bader_charge_e": 1.27}, "emptiest_Cu_site_before_it_was_emptied": {"neighbours_A": {"Cu": [2.53, 2.53, 2.53, 2.53, 2.53, 2.53, 2.53, 2.53, 2.53, 2.53, 2.53, 2.53]}, "next_atom_beyond_those_A": 3.58, "Voronoi_volume_A3": 11.4}, "nearest_atom_to_that_site_now_A": 2.49, "Be_to_that_A": 3.55, "over_the_lowest_form_eV": {"r²SCAN": 0.0}}, {"form": "B", "Be": {"neighbours_A": {"Cu": [2.49, 2.49, 2.49, 2.49, 2.49, 2.49, 2.5, 2.5, 2.5, 2.5, 2.5, 2.52]}, "next_atom_beyond_those_A": 3.57, "Voronoi_volume_A3": 11.0, "from_the_nearest_Cu_site_A": 0.01, "Bader_charge_e": 1.26}, "emptiest_Cu_site_before_it_was_emptied": {"neighbours_A": {"Cu": [2.53, 2.53, 2.53, 2.53, 2.53, 2.53, 2.53, 2.53, 2.53, 2.53, 2.53, 2.53]}, "next_atom_beyond_those_A": 3.58, "Voronoi_volume_A3": 11.4}, "nearest_atom_to_that_site_now_A": 2.49, "Be_to_that_A": 5.06, "over_the_lowest_form_eV": {"r²SCAN": 0.02}}, {"form": "C", "Be": {"neighbours_A": {"Cu": [2.45, 2.46, 2.46, 2.46, 2.46, 2.48, 2.48, 2.49, 2.49, 2.49, 2.49]}, "next_atom_beyond_those_A": 3.54, "Voronoi_volume_A3": 11.4, "from_the_nearest_Cu_site_A": 0.06}, "emptiest_Cu_site_before_it_was_emptied": {"neighbours_A": {"Cu": [2.53, 2.53, 2.53, 2.53, 2.53, 2.53, 2.53, 2.53, 2.53, 2.53, 2.53, 2.53]}, "next_atom_beyond_those_A": 3.58, "Voronoi_volume_A3": 11.4}, "nearest_atom_to_that_site_now_A": 2.45, "Be_to_that_A": 2.59, "over_the_lowest_form_eV": {"r²SCAN": 0.04}}], "lowest_form_over_the_lowest_state_of_Be_here_eV": {"r²SCAN": 1.15, "PBEsol": 1.24, "RPBE": 0.99}, "main_hops": [{"hop": 1, "between_forms": ["C", "C"], "atoms_that_move_A": [["Be", 2.64]], "Be_at_the_top": {"neighbours_A": {"Cu": [2.23, 2.23, 2.23, 2.23, 2.72, 2.72, 2.72, 2.72]}, "next_atom_beyond_those_A": 3.32, "Voronoi_volume_A3": 13.6, "Bader_charge_e": 1.48}, "top_over_its_two_ends_eV": {"r²SCAN": [0.61, 0.61]}, "top_over_the_lowest_form_eV": {"r²SCAN": 0.65}}, {"hop": 2, "between_forms": ["C", "C"], "atoms_that_move_A": [["Cu", 2.38]], "Cu_at_the_top": {"neighbours_A": {"Be": [2.24], "Cu": [2.31, 2.35, 2.42, 2.6, 2.61, 2.83, 2.83]}, "next_atom_beyond_those_A": 3.14, "Voronoi_volume_A3": 14.2, "Bader_charge_e": -0.2}, "top_over_its_two_ends_eV": {"r²SCAN": [0.61, 0.61]}, "top_over_the_lowest_form_eV": {"r²SCAN": 0.65}}], "lowest_route_in_any_direction": {"hops_in_a_repeat": 4, "repeat_A": 2.53, "highest_hop": 2, "migration_barrier_eV": {"r²SCAN": 0.65, "PBEsol": 0.65, "RPBE": 0.58}}}, {"defect": "Be as an interstitial, or on a site beside an interstitial Cu atom", "searched": {"PET-MAD": {"starts": 46, "forms": 3, "paths": 26}, "r²SCAN": {"forms": 2, "paths": 1}}, "forms": [{"form": "A", "Be": {"neighbours_A": {"Cu": [2.01, 2.01, 2.02, 2.02, 2.02, 2.03]}, "next_atom_beyond_those_A": 3.02, "Voronoi_volume_A3": 8.2, "from_the_nearest_Cu_site_A": 1.73, "Bader_charge_e": 1.42}, "over_the_lowest_form_eV": {"r²SCAN": 0.0}}, {"form": "B", "Be": {"neighbours_A": {"Cu": [1.99, 1.99, 2.0, 2.05, 2.06, 2.07]}, "next_atom_beyond_those_A": 2.79, "Voronoi_volume_A3": 8.2, "from_the_nearest_Cu_site_A": 1.64, "Bader_charge_e": 1.43}, "over_the_lowest_form_eV": {"r²SCAN": 0.0}}], "lowest_form_over_the_lowest_state_of_Be_here_eV": {"r²SCAN": 2.03, "PBEsol": 2.07, "RPBE": 1.68}, "main_hops": [{"hop": 1, "between_forms": ["B", "B"], "atoms_that_move_A": [["Be", 2.3]], "Be_at_the_top": {"neighbours_A": {"Cu": [1.89, 1.89, 2.2, 2.2, 2.2, 2.21]}, "next_atom_beyond_those_A": 2.77, "Voronoi_volume_A3": 8.7, "Bader_charge_e": 1.43}, "top_over_its_two_ends_eV": {"r²SCAN": [0.57, 0.57]}, "top_over_the_lowest_form_eV": {"r²SCAN": 0.57}}], "lowest_route_in_any_direction": {"hops_in_a_repeat": 1, "repeat_A": 2.53, "highest_hop": 1, "migration_barrier_eV": {"r²SCAN": 0.57, "PBEsol": 0.58, "RPBE": 0.51}}}], "at_the_interface": [{"defect": "Be on a site", "searched": {"PET-MAD": {"starts": 20, "forms": 4}, "r²SCAN": {"forms": 3}}, "forms": [{"form": "A", "Be": {"height_A": -1.08, "neighbours_A": {"Cu": [2.29, 2.3, 2.3, 2.55, 2.55, 2.56, 2.66, 2.66, 2.66], "Ti": [2.74, 2.74, 2.74]}, "next_atom_beyond_those_A": 3.62, "Voronoi_volume_A3": 11.6, "from_the_nearest_Cu_site_A": 0.01}, "over_the_lowest_form_eV": {"r²SCAN": 0.0}}], "lowest_form_over_the_lowest_state_of_Be_here_eV": {"r²SCAN": 0.0, "PBEsol": 0.0, "RPBE": 0.0}}, {"defect": "Be in place of Cu, with one Cu vacancy", "searched": {"PET-MAD": {"starts": 96, "forms": 70, "paths": 129}, "r²SCAN": {"forms": 8, "paths": 8, "further_tops_looked_at": 12}}, "forms": [{"form": "A", "Be": {"height_A": -1.1, "neighbours_A": {"Cu": [2.28, 2.3, 2.32, 2.5, 2.5, 2.51, 2.68, 2.7], "Ti": [2.69, 2.69, 2.84]}, "next_atom_beyond_those_A": 3.57, "Voronoi_volume_A3": 12.0, "from_the_nearest_Cu_site_A": 0.24}, "emptiest_Cu_site_before_it_was_emptied": {"height_A": -1.16, "neighbours_A": {"Cu": [2.4, 2.49, 2.53, 2.53, 2.54, 2.54, 2.54, 2.59, 2.66], "Ti": [2.5]}, "next_atom_beyond_those_A": 3.12, "Voronoi_volume_A3": 12.5}, "nearest_atom_to_that_site_now_A": 2.03, "Be_to_that_A": 2.9, "over_the_lowest_form_eV": {"r²SCAN": 0.0}}, {"form": "B", "Be": {"height_A": -1.15, "neighbours_A": {"Cu": [2.32, 2.32, 2.37, 2.4, 2.44, 2.5, 2.58, 2.69], "Ti": [2.6, 2.82]}, "next_atom_beyond_those_A": 3.05, "Voronoi_volume_A3": 12.0, "from_the_nearest_Cu_site_A": 0.4, "Bader_charge_e": 0.96}, "emptiest_Cu_site_before_it_was_emptied": {"height_A": -1.16, "neighbours_A": {"Cu": [2.4, 2.49, 2.53, 2.53, 2.54, 2.54, 2.54, 2.59, 2.66], "Ti": [2.5]}, "next_atom_beyond_those_A": 3.12, "Voronoi_volume_A3": 12.5}, "nearest_atom_to_that_site_now_A": 1.98, "Be_to_that_A": 2.74, "over_the_lowest_form_eV": {"r²SCAN": 0.11}}, {"form": "C", "Be": {"height_A": -1.11, "neighbours_A": {"Cu": [2.26, 2.3, 2.34, 2.35, 2.36, 2.46, 2.61, 2.79], "Ti": [2.58]}, "next_atom_beyond_those_A": 2.91, "Voronoi_volume_A3": 11.6, "from_the_nearest_Cu_site_A": 1.1, "Bader_charge_e": 1.09}, "emptiest_Cu_site_before_it_was_emptied": {"height_A": -1.06, "neighbours_A": {"Cu": [2.4, 2.4, 2.4, 2.6, 2.6, 2.6, 2.66, 2.66, 2.66], "Ti": [2.75, 2.75, 2.75]}, "next_atom_beyond_those_A": 3.63, "Voronoi_volume_A3": 12.3}, "nearest_atom_to_that_site_now_A": 1.34, "Be_to_that_A": 1.39, "host_atoms_well_off_their_sites": 4, "over_the_lowest_form_eV": {"r²SCAN": 0.23}}, {"form": "D", "Be": {"height_A": -1.02, "neighbours_A": {"Cu": [2.21, 2.22, 2.28, 2.38, 2.39, 2.42], "Ti": [2.47]}, "next_atom_beyond_those_A": 2.88, "Voronoi_volume_A3": 11.4, "from_the_nearest_Cu_site_A": 1.11, "Bader_charge_e": 1.01}, "emptiest_Cu_site_before_it_was_emptied": {"height_A": -1.16, "neighbours_A": {"Cu": [2.4, 2.49, 2.53, 2.53, 2.54, 2.54, 2.54, 2.59, 2.66], "Ti": [2.5]}, "next_atom_beyond_those_A": 3.12, "Voronoi_volume_A3": 12.5}, "nearest_atom_to_that_site_now_A": 1.52, "Be_to_that_A": 3.65, "host_atoms_well_off_their_sites": 5, "over_the_lowest_form_eV": {"r²SCAN": 0.34}}], "lowest_form_over_the_lowest_state_of_Be_here_eV": {"r²SCAN": 0.98, "PBEsol": 1.08, "RPBE": 0.93}, "main_hops": [{"hop": 1, "between_forms": ["C", "one that isn't listed"], "atoms_that_move_A": [["Cu", 1.43], ["Cu", 1.18], ["Cu", 1.15], ["Cu", 1.08], ["Be", 0.87]], "Be_at_the_top": {"height_A": -1.15, "neighbours_A": {"Cu": [2.29, 2.29, 2.31, 2.35, 2.45, 2.48]}, "next_atom_beyond_those_A": 2.73, "Voronoi_volume_A3": 12.2, "Bader_charge_e": 1.04}, "top_over_the_lowest_form_eV": {"r²SCAN": 0.57}}, {"hop": 2, "between_forms": ["D", "C"], "atoms_that_move_A": [["Cu", 2.14], ["Cu", 1.94], ["Cu", 1.91], ["Cu", 1.89], ["Cu", 1.53], ["Be", 1.24], ["Cu", 1.09], ["Cu", 0.88], ["Cu", 0.87], ["Cu", 0.82]], "Be_at_the_top": {"height_A": -0.93, "neighbours_A": {"Cu": [2.26, 2.27, 2.27, 2.29, 2.32, 2.64], "Ti": [2.5, 2.63]}, "next_atom_beyond_those_A": 3.11, "Voronoi_volume_A3": 11.8}, "top_over_its_two_ends_eV": {"r²SCAN": [0.23, 0.34]}, "top_over_the_lowest_form_eV": {"r²SCAN": 0.57}}], "lowest_route_along_[-101]": {"highest_hop": 2, "migration_barrier_eV": {"r²SCAN": 0.57, "PBEsol": 0.62, "RPBE": 0.44}}, "lowest_route_along_[1-21]": {"highest_hop": 2, "migration_barrier_eV": {"r²SCAN": 0.57, "PBEsol": 0.62, "RPBE": 0.44}}}, {"defect": "Be as an interstitial, or on a site beside an interstitial Cu atom", "searched": {"PET-MAD": {"starts": 114, "forms": 26, "paths": 297}, "r²SCAN": {"forms": 10, "paths": 8, "further_tops_looked_at": 6}}, "forms": [{"form": "A", "Be": {"height_A": -0.78, "neighbours_A": {"Cu": [2.18, 2.18, 2.18, 2.25, 2.6, 2.6, 2.6], "Ti": [2.56, 2.56, 2.57]}, "next_atom_beyond_those_A": 3.53, "Voronoi_volume_A3": 10.5, "from_the_nearest_Cu_site_A": 1.51, "Bader_charge_e": 0.86}, "over_the_lowest_form_eV": {"r²SCAN": 0.0}}, {"form": "B", "Be": {"height_A": -1.03, "neighbours_A": {"Cu": [2.14, 2.14, 2.14, 2.56, 2.56, 2.56, 2.65, 2.65, 2.65], "Ti": [2.74, 2.74, 2.74]}, "next_atom_beyond_those_A": 3.73, "Voronoi_volume_A3": 10.8, "from_the_nearest_Cu_site_A": 1.47}, "over_the_lowest_form_eV": {"r²SCAN": 0.01}}, {"form": "C", "Be": {"height_A": -1.49, "neighbours_A": {"Cu": [2.24, 2.25, 2.3, 2.31, 2.31, 2.37, 2.45, 2.49, 2.53], "Ti": [2.58]}, "next_atom_beyond_those_A": 3.25, "Voronoi_volume_A3": 10.4, "from_the_nearest_Cu_site_A": 0.6, "Bader_charge_e": 1.35}, "Cu_atom_farthest_off_a_site": {"height_A": -0.88, "neighbours_A": {"Cu": [2.32, 2.36, 2.37, 2.38, 2.51, 2.54, 2.68], "Ti": [2.59, 2.63, 2.74]}, "next_atom_beyond_those_A": 3.43, "Voronoi_volume_A3": 11.9, "from_the_nearest_Cu_site_A": 1.39}, "Be_to_that_A": 4.16, "host_atoms_well_off_their_sites": 6, "over_the_lowest_form_eV": {"r²SCAN": 0.09}}, {"form": "D", "Be": {"height_A": -1.49, "neighbours_A": {"Cu": [2.23, 2.25, 2.32, 2.35, 2.38, 2.39, 2.39, 2.45, 2.46], "Ti": [2.57]}, "next_atom_beyond_those_A": 3.26, "Voronoi_volume_A3": 10.4, "from_the_nearest_Cu_site_A": 0.65, "Bader_charge_e": 1.36}, "Cu_atom_farthest_off_a_site": {"height_A": -1.04, "neighbours_A": {"Cu": [2.29, 2.32, 2.33, 2.55, 2.56, 2.59, 2.6, 2.65, 2.74], "Ti": [2.69, 2.75, 2.82]}, "next_atom_beyond_those_A": 3.64, "Voronoi_volume_A3": 11.7, "from_the_nearest_Cu_site_A": 1.41}, "Be_to_that_A": 4.17, "host_atoms_well_off_their_sites": 7, "over_the_lowest_form_eV": {"r²SCAN": 0.13}}, {"form": "E", "Be": {"height_A": -1.09, "neighbours_A": {"Cu": [2.18, 2.25, 2.27, 2.31, 2.38, 2.53, 2.56], "Ti": [2.69, 2.76]}, "next_atom_beyond_those_A": 2.88, "Voronoi_volume_A3": 11.1, "from_the_nearest_Cu_site_A": 0.69, "Bader_charge_e": 1.18}, "Cu_atom_farthest_off_a_site": {"height_A": -0.89, "neighbours_A": {"Cu": [2.32, 2.35, 2.36, 2.37, 2.5, 2.62, 2.72], "Ti": [2.63, 2.64, 2.69]}, "next_atom_beyond_those_A": 3.33, "Voronoi_volume_A3": 12.0, "from_the_nearest_Cu_site_A": 1.42}, "Be_to_that_A": 4.49, "host_atoms_well_off_their_sites": 5, "over_the_lowest_form_eV": {"r²SCAN": 0.15}}], "lowest_form_over_the_lowest_state_of_Be_here_eV": {"r²SCAN": 0.68, "PBEsol": 0.72, "RPBE": 0.39}, "main_hops": [{"hop": 1, "between_forms": ["C", "one that isn't listed"], "atoms_that_move_A": [["Be", 1.14], ["Cu", 1.07], ["Cu", 1.02], ["Cu", 1.01], ["Cu", 0.88], ["Cu", 0.87], ["Cu", 0.82], ["Cu", 0.8]], "Be_at_the_top": {"height_A": -1.17, "neighbours_A": {"Cu": [2.16, 2.22, 2.24, 2.28, 2.34, 2.35, 2.6, 2.66], "Ti": [2.64, 2.82]}, "next_atom_beyond_those_A": 3.26, "Voronoi_volume_A3": 10.8, "Bader_charge_e": 1.26}, "top_over_the_lowest_form_eV": {"r²SCAN": 0.35}}, {"hop": 2, "between_forms": ["D", "one that isn't listed"], "atoms_that_move_A": [["Be", 1.2], ["Cu", 1.04], ["Cu", 0.97], ["Cu", 0.96], ["Cu", 0.94], ["Cu", 0.91]], "Be_at_the_top": {"height_A": -1.19, "neighbours_A": {"Cu": [2.21, 2.26, 2.27, 2.28, 2.28, 2.39, 2.43, 2.72], "Ti": [2.62, 2.89]}, "next_atom_beyond_those_A": 3.19, "Voronoi_volume_A3": 10.9, "Bader_charge_e": 1.27}, "top_over_the_lowest_form_eV": {"r²SCAN": 0.37}}, {"hop": 3, "between_forms": ["C", "one that isn't listed"], "atoms_that_move_A": [["Be", 1.26], ["Cu", 1.19], ["Cu", 1.09], ["Cu", 1.09], ["Cu", 1.01], ["Cu", 0.99], ["Cu", 0.97], ["Cu", 0.8]], "Be_at_the_top": {"height_A": -1.16, "neighbours_A": {"Cu": [2.21, 2.22, 2.26, 2.3, 2.32, 2.34]}, "next_atom_beyond_those_A": 2.6, "Voronoi_volume_A3": 10.8, "Bader_charge_e": 1.24}, "top_over_the_lowest_form_eV": {"r²SCAN": 0.4}}, {"hop": 4, "between_forms": ["D", "E"], "atoms_that_move_A": [["Be", 1.29], ["Cu", 1.28], ["Cu", 1.25], ["Cu", 1.15], ["Cu", 1.13], ["Cu", 1.04], ["Cu", 0.97], ["Cu", 0.88]], "Be_at_the_top": {"height_A": -1.21, "neighbours_A": {"Cu": [2.22, 2.24, 2.29, 2.31, 2.32, 2.44, 2.48, 2.54], "Ti": [2.68]}, "next_atom_beyond_those_A": 2.88, "Voronoi_volume_A3": 10.9, "Bader_charge_e": 1.26}, "top_over_its_two_ends_eV": {"r²SCAN": [0.33, 0.3]}, "top_over_the_lowest_form_eV": {"r²SCAN": 0.46}}], "lowest_route_along_[-101]": {"hops_in_a_repeat": 14, "repeat_A": {"[-101]": 2.53, "[1-21]": 4.38}, "highest_hop": 4, "migration_barrier_eV": {"r²SCAN": 0.46, "PBEsol": 0.47, "RPBE": 0.4}}, "lowest_route_along_[1-21]": {"hops_in_a_repeat": 14, "repeat_A": {"[-101]": 2.53, "[1-21]": 4.38}, "highest_hop": 4, "migration_barrier_eV": {"r²SCAN": 0.46, "PBEsol": 0.47, "RPBE": 0.4}}}], "result": {"in the perfect crystal": {"carried_in_r²SCAN_by": "Be in place of Cu, with one Cu vacancy", "activation_energy_eV": {"r²SCAN": 1.79, "PBEsol": 1.89, "RPBE": 1.58}}, "along [-101]": {"carried_in_r²SCAN_by": "Be as an interstitial, or on a site beside an interstitial Cu atom", "activation_energy_eV": {"r²SCAN": 1.14, "PBEsol": 1.18, "RPBE": 0.79}}, "along [1-21]": {"carried_in_r²SCAN_by": "Be as an interstitial, or on a site beside an interstitial Cu atom", "activation_energy_eV": {"r²SCAN": 1.14, "PBEsol": 1.18, "RPBE": 0.79}}, "segregation_energy_eV_negative_if_bound": {"r²SCAN": -0.2, "PBEsol": -0.14, "RPBE": -0.14}, "easiest_top_over_the_lowest_state_in_the_perfect_crystal_eV": {"r²SCAN": 0.94, "PBEsol": 1.04, "RPBE": 0.65}, "easiest_direction_less_the_perfect_crystal_eV": {"r²SCAN": -0.65, "PBEsol": -0.71, "RPBE": -0.79}, "agreement": "The methods agree on the sign. In r²SCAN, PBEsol and RPBE the activation energy is lower along the interface. They span 0.14 eV, or 18% of the largest.", "with_the_segregation_energy_counted": {"about": "That difference plus the segregation energy is the change in the activation energy of the flux of Be, while it's dilute and in equilibrium with the perfect crystal. A strongly bound one soon fills its sites, and then gains less.", "easiest_direction_less_the_perfect_crystal_eV": {"r²SCAN": -0.85, "PBEsol": -0.85, "RPBE": -0.93}, "agreement": "The methods agree on the sign. In r²SCAN, PBEsol and RPBE that flux has a lower activation energy along the interface. They span 0.08 eV, or 9% of the largest."}, "log10_rates": {"about": "The common logarithm of (kT/h) exp(−E/kT), per second, with that activation energy as E. The prefactor is assumed, and entropies and correlation are left out, so it may be off by a few powers of ten.", "at_100_C": {"easiest direction": {"r²SCAN": -2.5, "PBEsol": -3.0, "RPBE": 2.2, "spread": 5.2}, "perfect crystal": {"r²SCAN": -11.3, "PBEsol": -12.6, "RPBE": -8.4, "spread": 4.2}}, "at_400_C": {"easiest direction": {"r²SCAN": 4.6, "PBEsol": 4.3, "RPBE": 7.2, "spread": 2.9}, "perfect crystal": {"r²SCAN": -0.3, "PBEsol": -1.0, "RPBE": 1.3, "spread": 2.3}}}}, "structures": {"of": "Be as an interstitial, or on a site beside an interstitial Cu atom, at the interface, relaxed in r²SCAN", "cell_A": [[7.5849, 4.3791, 0.0], [-7.5849, 4.3791, 0.0], [0.0, 0.0, 24.2582]], "interface_at_z_A": 12.13, "symbols": "N N N Ti Ti Ti N N N Ti Ti Ti N N N Ti Ti Ti Cu Cu Cu Cu Cu Cu Cu Cu Cu Cu Cu Cu Ti Ti Ti N N N Ti Ti Ti N N N Ti Ti Ti Ti Ti Ti N N N Ti Ti Ti N N N Ti Ti Ti Ti Ti Ti N N N Ti Ti Ti N N N Ti Ti Ti Cu Cu Cu Cu Cu Cu Cu Cu Cu Cu Cu Cu Cu Cu Cu Cu Cu Cu Cu Cu Cu Cu Cu Cu Cu Cu Cu Cu Cu Cu Cu Cu Cu Cu Cu Cu Cu Cu Cu Cu Cu Cu Cu Cu Cu Cu Cu Cu Cu Cu Cu Cu Cu Cu Cu Cu Cu Cu Cu Cu Cu Cu Cu Cu Cu Cu Cu Cu Cu Cu Cu Cu Be", "lowest_form_A": [[-1.7, 2.94, 19.38], [0.83, 1.48, 19.42], [3.36, 0.02, 19.42], [2.54, 1.51, 20.56], [-2.52, 4.37, 20.56], [-0.04, 2.94, 20.56], [-4.22, 7.32, 19.38], [-1.7, 5.86, 19.42], [0.83, 4.4, 19.42], [0.01, 5.89, 20.56], [-5.05, 8.75, 20.56], [-2.57, 7.32, 20.56], [0.83, 7.32, 19.38], [3.36, 5.86, 19.42], [5.89, 4.4, 19.42], [5.06, 5.89, 20.56], [0.01, 8.75, 20.56], [2.49, 7.32, 20.56], [0.97, 2.94, 22.84], [2.03, 0.63, 22.84], [4.56, 0.86, 22.84], [-1.7, 2.94, 22.77], [-1.56, 7.32, 22.84], [-0.5, 5.01, 22.84], [2.03, 5.24, 22.84], [-4.22, 7.32, 22.77], [3.5, 7.32, 22.84], [4.56, 5.01, 22.84], [7.08, 5.24, 22.84], [0.83, 7.32, 22.77], [2.5, 1.49, 13.3], [-2.54, 4.37, 13.25], [-0.01, 2.91, 13.3], [-0.85, 1.47, 14.45], [1.68, 0.02, 14.45], [1.68, 2.94, 14.45], [3.37, 0.02, 15.64], [-1.7, 2.94, 15.65], [0.84, 1.48, 15.67], [-0.01, 0.02, 16.92], [-0.01, 2.94, 16.92], [2.52, 1.48, 16.92], [1.67, 2.94, 18.19], [-0.85, 1.47, 18.19], [1.68, 0.02, 18.19], [0.02, 5.87, 13.25], [-5.06, 8.77, 13.26], [-2.56, 7.33, 13.25], [-3.37, 5.85, 14.41], [-0.85, 4.41, 14.41], [-0.86, 7.31, 14.41], [0.83, 4.4, 15.64], [-4.21, 7.32, 15.65], [-1.69, 5.86, 15.63], [-2.54, 4.4, 16.92], [-2.54, 7.32, 16.91], [-0.01, 5.86, 16.91], [-0.86, 7.32, 18.18], [-3.38, 5.85, 18.18], [-0.85, 4.4, 18.18], [5.06, 5.87, 13.26], [0.02, 8.78, 13.3], [2.51, 7.32, 13.26], [1.68, 5.85, 14.42], [4.21, 4.4, 14.42], [4.2, 7.32, 14.42], [5.89, 4.39, 15.64], [0.83, 7.31, 15.65], [3.36, 5.86, 15.64], [2.52, 4.4, 16.91], [2.52, 7.32, 16.91], [5.05, 5.86, 16.91], [4.2, 7.32, 18.18], [1.68, 5.85, 18.19], [4.21, 4.4, 18.18], [2.12, 2.19, 0.65], [3.36, 0.02, 0.65], [0.8, 0.01, 0.65], [-0.42, 2.24, 0.65], [3.36, 1.48, 2.71], [2.09, 3.66, 2.71], [-0.43, 3.67, 2.71], [0.83, 1.48, 2.71], [-0.43, 0.75, 4.78], [-1.69, 2.93, 4.76], [0.83, 2.94, 4.78], [2.1, 0.75, 4.78], [0.84, 0.04, 6.86], [-0.42, 2.19, 6.86], [2.08, 2.21, 6.86], [3.36, 0.01, 6.82], [-0.37, 3.68, 8.86], [0.83, 1.48, 9.1], [3.34, 1.42, 8.86], [2.15, 3.69, 8.9], [1.18, 3.62, 11.09], [2.51, 0.11, 11.09], [-1.19, 0.7, 11.1], [-1.22, 3.05, 11.06], [-0.41, 6.57, 0.65], [0.83, 4.4, 0.65], [-1.72, 4.39, 0.65], [-2.95, 6.62, 0.65], [0.84, 5.86, 2.71], [-0.44, 8.04, 2.71], [-2.97, 8.05, 2.71], [-1.7, 5.86, 2.69], [-2.96, 5.12, 4.75], [-4.24, 7.32, 4.76], [-1.7, 7.32, 4.75], [-0.43, 5.13, 4.75], [-1.68, 4.38, 6.79], [-2.98, 6.59, 6.79], [-0.42, 6.61, 6.79], [0.84, 4.4, 6.82], [-2.98, 8.03, 8.85], [-1.7, 5.86, 8.77], [0.83, 5.89, 8.85], [-0.47, 8.09, 8.86], [-1.85, 7.22, 10.86], [-0.44, 5.31, 10.86], [-2.8, 5.04, 10.86], [-4.36, 6.85, 11.06], [4.65, 6.56, 0.65], [5.89, 4.4, 0.65], [3.33, 4.39, 0.65], [2.11, 6.62, 0.65], [5.9, 5.86, 2.71], [4.62, 8.04, 2.71], [2.1, 8.06, 2.71], [3.36, 5.86, 2.7], [2.09, 5.13, 4.76], [0.84, 7.33, 4.76], [3.36, 7.32, 4.76], [4.62, 5.12, 4.76], [3.35, 4.4, 6.81], [2.1, 6.59, 6.81], [4.62, 6.58, 6.81], [5.88, 4.4, 6.82], [2.09, 7.99, 8.9], [3.36, 5.86, 8.9], [5.84, 5.89, 8.9], [4.65, 8.04, 8.85], [4.07, 7.04, 11.05], [4.03, 4.65, 11.05], [1.98, 5.88, 11.05], [0.5, 7.67, 11.06], [0.83, 1.48, 11.35]], "top_of_the_easiest_route_A": [[-1.7, 2.94, 19.38], [0.83, 1.48, 19.42], [3.36, 0.02, 19.42], [2.54, 1.51, 20.56], [-2.52, 4.37, 20.56], [-0.04, 2.94, 20.56], [-4.22, 7.32, 19.38], [-1.7, 5.86, 19.42], [0.83, 4.4, 19.42], [0.01, 5.89, 20.56], [-5.05, 8.75, 20.56], [-2.57, 7.32, 20.56], [0.83, 7.32, 19.38], [3.36, 5.86, 19.42], [5.89, 4.4, 19.42], [5.06, 5.89, 20.56], [0.01, 8.75, 20.56], [2.49, 7.32, 20.56], [0.97, 2.94, 22.84], [2.03, 0.63, 22.84], [4.56, 0.86, 22.84], [-1.7, 2.94, 22.77], [-1.56, 7.32, 22.84], [-0.5, 5.01, 22.84], [2.03, 5.24, 22.84], [-4.22, 7.32, 22.77], [3.5, 7.32, 22.84], [4.56, 5.01, 22.84], [7.08, 5.24, 22.84], [0.83, 7.32, 22.77], [2.5, 1.45, 13.3], [-2.58, 4.35, 13.26], [-0.04, 2.88, 13.27], [-0.87, 1.44, 14.44], [1.66, -0.01, 14.43], [1.65, 2.91, 14.43], [3.35, -0.0, 15.65], [-1.71, 2.92, 15.65], [0.82, 1.46, 15.65], [-0.02, 0.0, 16.92], [-0.02, 2.93, 16.92], [2.51, 1.47, 16.92], [1.67, 2.93, 18.19], [-0.85, 1.47, 18.19], [1.67, 0.02, 18.19], [-0.03, 5.84, 13.22], [-5.08, 8.74, 13.26], [-2.58, 7.29, 13.25], [-3.4, 5.83, 14.43], [-0.87, 4.37, 14.4], [-0.88, 7.29, 14.41], [0.81, 4.38, 15.63], [-4.24, 7.3, 15.66], [-1.7, 5.84, 15.63], [-2.54, 4.39, 16.92], [-2.55, 7.3, 16.92], [-0.02, 5.84, 16.91], [-0.86, 7.31, 18.18], [-3.38, 5.85, 18.19], [-0.85, 4.4, 18.18], [5.02, 5.83, 13.3], [-0.03, 8.74, 13.27], [2.5, 7.29, 13.26], [1.66, 5.83, 14.4], [4.18, 4.37, 14.44], [4.18, 7.3, 14.44], [5.87, 4.37, 15.65], [0.82, 7.29, 15.64], [3.34, 5.84, 15.65], [2.5, 4.38, 16.92], [2.5, 7.3, 16.92], [5.04, 5.84, 16.92], [4.2, 7.31, 18.19], [1.67, 5.85, 18.18], [4.2, 4.4, 18.19], [2.17, 2.26, 0.65], [3.41, 0.09, 0.65], [0.85, 0.08, 0.66], [-0.38, 2.31, 0.65], [3.45, 1.61, 2.72], [2.18, 3.79, 2.72], [-0.35, 3.8, 2.72], [0.92, 1.61, 2.71], [-0.3, 0.93, 4.78], [-1.57, 3.13, 4.78], [0.96, 3.12, 4.78], [2.22, 0.94, 4.78], [1.0, 0.27, 6.85], [-0.27, 2.45, 6.83], [2.27, 2.46, 6.85], [3.53, 0.26, 6.85], [-0.22, 3.97, 8.86], [1.04, 1.84, 8.89], [3.57, 1.74, 8.91], [2.35, 3.98, 8.99], [1.06, 3.65, 11.07], [1.02, 1.24, 11.19], [-1.26, 1.27, 11.16], [-1.36, 3.59, 11.06], [-0.36, 6.64, 0.65], [0.88, 4.46, 0.66], [-1.68, 4.46, 0.66], [-2.91, 6.68, 0.65], [0.92, 5.99, 2.72], [-0.35, 8.17, 2.72], [-2.88, 8.18, 2.72], [-1.61, 5.99, 2.71], [-2.83, 5.32, 4.78], [-4.1, 7.51, 4.78], [-1.57, 7.51, 4.77], [-0.31, 5.31, 4.78], [-1.54, 4.64, 6.84], [-2.8, 6.84, 6.82], [-0.26, 6.85, 6.81], [1.01, 4.64, 6.83], [-2.72, 8.3, 8.91], [-1.48, 6.19, 8.82], [1.09, 6.18, 8.82], [-0.2, 8.41, 8.95], [-1.26, 7.73, 11.04], [-0.13, 5.61, 10.75], [-2.47, 5.74, 11.04], [-4.48, 6.98, 11.11], [4.7, 6.64, 0.65], [5.93, 4.46, 0.66], [3.38, 4.46, 0.66], [2.15, 6.68, 0.65], [5.98, 5.98, 2.72], [4.71, 8.17, 2.71], [2.18, 8.18, 2.71], [3.45, 5.99, 2.71], [2.23, 5.32, 4.77], [0.96, 7.51, 4.76], [3.49, 7.51, 4.76], [4.75, 5.32, 4.79], [3.53, 4.64, 6.86], [2.28, 6.84, 6.8], [4.78, 6.84, 6.84], [6.06, 4.64, 6.85], [2.29, 8.34, 8.9], [3.56, 6.12, 8.91], [6.05, 6.2, 8.87], [4.8, 8.36, 9.0], [3.13, 8.96, 11.11], [4.16, 4.6, 11.11], [-3.49, 2.54, 11.12], [1.16, 7.6, 11.03], [2.19, 5.63, 10.92]]}, "notes_on_the_results": {"doubts": ["For Be in place of Cu, with one Cu vacancy, at the interface: its highest hop along [-101] moves 10 atoms at once, by 14.3 Å in all, in a cell only 8.8 Å wide, so its barrier may depend on that width.", "For Be in place of Cu, with one Cu vacancy, at the interface: its highest hop along [1-21] moves 10 atoms at once, by 14.3 Å in all, in a cell only 8.8 Å wide, so its barrier may depend on that width.", "For Be as an interstitial, or on a site beside an interstitial Cu atom, at the interface: its highest hop along [-101] moves 8 atoms at once, by 9.0 Å in all, in a cell only 8.8 Å wide, so its barrier may depend on that width.", "For Be as an interstitial, or on a site beside an interstitial Cu atom, at the interface: its highest hop along [1-21] moves 8 atoms at once, by 9.0 Å in all, in a cell only 8.8 Å wide, so its barrier may depend on that width."]}, "run_times": ["search for forms and paths on the learned potential PET-MAD, 26 runs (107 to 148 atoms): 2 to 859 s each on 8 vCPUs (AMD EPYC, Intel Xeon).", "search for forms and paths on the learned potential PET-MAD, 2 runs (146 to 148 atoms): 1,011 to 2,840 s each on 16 vCPUs (AMD EPYC, Intel Xeon).", "force constants on the learned potential PET-MAD, from which DFT's optimiser starts, 18 runs (146 to 148 atoms): 40 to 386 s each on 8 vCPUs (AMD EPYC, Intel Xeon).", "r²SCAN relaxations of forms, paths and saddles in the DFT code, 26 runs (146 to 148 atoms): 11 to 124 s each on one H100.", "r²SCAN single point, with a search for lower electronic states, in the DFT code, 26 runs (107 to 148 atoms): 36 to 81 s each on one H100.", "PBEsol stresses of the perfect crystal, for its lattice, in the DFT code (1 atoms): 4 s on 16 vCPUs (AMD EPYC).", "PBEsol single point, with a search for lower electronic states, in the DFT code, 17 runs (107 to 148 atoms): 24 to 44 s each on one H100.", "RPBE stresses of the perfect crystal, for its lattice, in the DFT code (1 atoms): 5 s on 16 vCPUs (AMD EPYC).", "RPBE single point, with a search for lower electronic states, in the DFT code, 17 runs (107 to 148 atoms): 24 to 43 s each on one H100.", "r²SCAN single point, with a search for lower electronic states, in the DFT code (147 atoms): 46 s on one H200.", "PBEsol single point, with a search for lower electronic states, in the DFT code (147 atoms): 26 s on one H200.", "RPBE single point, with a search for lower electronic states, in the DFT code (147 atoms): 28 s on one H200.", "r²SCAN relaxations of forms, paths and saddles in the DFT code, 9 runs (107 to 109 atoms): 207 to 1,197 s each on 8 vCPUs (AMD EPYC 9755)."]}